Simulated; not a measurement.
{"formula": "Ca2BiSbO6", "space_group": "R-3", "property": "relaxed structure and formation energy", "method": {"name": "r²SCAN", "program": "dft", "known_error": "On oxides and halides in our tests, it missed measured formation enthalpies by 0.07 eV per atom and volumes by 1% on average. Its competing phases and elements may have used any of our builds. Put on one zero, their energies agreed within 0.13 meV per atom in nine of ten, but about one magnetic run in fifty ended in another state."}, "notes": ["A learned potential took the relaxation's first steps, and DFT finished it. No distortion of lower symmetry was looked for, except any that an order of spins or orbitals brings, so the crystal may be unstable against one.", "The values with spin–orbit coupling rest on a further run, with no atom moved. All the others leave it out. In our tests on four compounds of Pb, formation energies lay 0.12 eV per atom below measured enthalpies on average without the coupling, and 0.03 below with it.", "The hull is built from a list of measured and predicted phases of these elements, in the same method. Most of those were relaxed by a learned potential and then loosely by DFT, which in a few left the potential's cell as it was.", "Without spin–orbit coupling, which lowers free atoms of Tl, Pb, Bi and Po, the cohesive energy is too high.", "With spin–orbit coupling a gap in r²SCAN is usually too narrow, so it needn't be nearer the real one than the gap without."], "structure": {"cell": {"a": 5.875, "c": 14.126}, "sites": [["Ca", "6c", 0, 0, 0.2755], ["Bi", "3a", 0, 0, 0], ["Sb", "3b", 0, 0, 0.5], ["O", "18f", 0.0304, 0.287, 0.5842]], "relaxed_in": "r²SCAN", "before_relaxation": {"source": "a calculated one from the Alexandria database", "space_group": "R-3", "cell": {"a": 5.925, "c": 14.339}, "sites": [["Ca", "6c", 0, 0, 0.2767], ["Bi", "3a", 0, 0, 0], ["Sb", "3b", 0, 0, 0.5], ["O", "18f", 0.0299, 0.2878, 0.5845]]}}, "values": {"formation_energy_eV_per_atom": -2.22, "energy_above_hull_meV_per_atom": 56, "cohesive_energy_eV_per_atom": 4.82, "band_gap_eV": 3.12, "gap_is_direct": false, "least_direct_gap_eV": 3.52, "density_g_per_cm3": 5.98, "volume_Å3_per_atom": 14.08, "magnetic_order": "none", "formation_energy_with_spin_orbit_eV_per_atom": -2.164, "band_gap_with_spin_orbit_eV": 2.79, "least_direct_gap_with_spin_orbit_eV": 3.18, "dimensions_of_bonding": 3, "is_polar": false, "nearest_neighbours_Å": {"Sb–O": 2.0, "Ca–O": 2.31, "Bi–O": 2.35}, "neighbours": {"Ca": "6 O (3 at 2.31 and 3 at 2.55 Å)", "Bi": "6 O at 2.35 Å [BiO₆ octahedron, angles 82 to 98°]", "Sb": "6 O at 2.00 Å [SbO₆ octahedron]", "O": "1 Sb at 2.00 Å, 2 Ca at 2.31 and 2.55 Å and 1 Bi at 2.35 Å"}, "shortest_distances_of_other_pairs_Å": {"Ca–Sb": 3.17, "Ca–Bi": 3.49, "Ca–Ca": 3.77}, "lowest_mixture_of_other_formulas": [{"formula": "Ca2Sb2O7", "space_group": "Imma", "share_of_atoms": 0.55, "formation_energy_eV_per_atom": -2.36, "structure_is_from": "the Materials Project"}, {"formula": "CaBi2O4", "space_group": "C2/c", "share_of_atoms": 0.35, "formation_energy_eV_per_atom": -1.875, "structure_is_from": "the Materials Project"}, {"formula": "CaO", "space_group": "Fm-3m", "share_of_atoms": 0.1, "formation_energy_eV_per_atom": -3.219, "structure_is_from": "the Materials Project"}], "energy_above_that_mixture_meV_per_atom": 56}, "notes_on_the_results": {"notes": ["Through its 6 O, Ca shares a face with 1 Sb, edges with 3 Ca and 3 Bi, and corners with 3 Sb. Through its 6 O, Bi shares edges with 6 Ca, and corners with 6 Sb. Through its 6 O, Sb shares faces with 2 Ca, and corners with 6 Ca and 6 Bi.", "The formation energy is relative to fcc Ca, rhombohedral Bi, rhombohedral Sb and O₂ molecules.", "Another structure of this formula, one from the Materials Project in space group P4/mnc, lies 94 meV per atom above the crystal.", "No moments survive from a start with parallel spins.", "The band gap is indirect, from the zone-boundary point k = (0, 0.5, 1) to the zone-boundary point k = (0.5, 0, 0.5). The least direct gap lies at the zone-boundary point k = (0.5, 0, 0.5). Here k is in the reciprocal axes of the conventional cell.", "Without spin–orbit coupling, a wide gap in r²SCAN of an oxide of Bi is typically within about 10% of the measured edge of absorption."]}, "run_times": {"relaxation_and_ground_state": ["The learned potential PET-MAD, first guess at the structure, which DFT may not use (10 atoms): 13 s on 4 vCPUs (AMD EPYC).", "r²SCAN single point, 3 runs (10 atoms): from 7 s (50 k-points) to 13 s (4×4×4 k-mesh, spin-polarised) on 4 vCPUs (Intel Xeon), summing to 29 s.", "r²SCAN relaxation (10 atoms, 4×4×4 k-mesh, 5 steps): 16 s on 4 vCPUs (Intel Xeon).", "r²SCAN single point with band energies, 3 runs (10 atoms, 4×4×4 k-mesh): from 9 s (bands at 45 k-points) to 20 s (bands at 82 k-points) on 4 vCPUs (Intel Xeon), summing to 40 s.", "r²SCAN+SOC single point with band energies (10 atoms, 50 k-points, bands at 9 k-points): 15 s on 4 vCPUs (Intel Xeon).", "r²SCAN+SOC single point with band energies (10 atoms, 50 k-points, with a search for the band edges over many further k-points): 7 s on 16 vCPUs (AMD EPYC).", "Together these used 9.4 vCPU-minutes."]}}